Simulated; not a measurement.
{"formula": "VIrSi", "space_group": "Pnma", "property": "surface energy and work function", "of": {"face": "(1 0 0)", "termination": "V, with Ir at 0.83 Å beneath it as cut"}, "method": {"name": "r²SCAN on a slab", "program": "dft", "known_error": "In our r²SCAN tests on four faces of Fe and Ni, work functions were 0.25 to 1.0 eV too low, and Fe's mean surface energy matched measurement; other magnets' are untested."}, "notes": ["The slab was started in the crystal's magnetic order, and no other was tried at the face.", "The surface stress is rough: in our test on one face of a metal, it went from 0.8 to 1.9 N/m with the mesh and the thickness.", "The moments are sizes, for each element's outermost atoms, however deep those lie. Each is within a sphere whose radius is about 0.4 of its atom's shortest bond, so a change in that bond at the face changes the value by that alone.", "The cut breaks 21.8 V–Ir (2.77 to 2.94 Å), 14.5 V–Si (2.69 Å), 14.5 V–V (3.18 to 3.23 Å), 7.3 Ir–Ir (2.87 Å) and 7.3 Ir–Si (2.42 Å) bonds per nm², for the two new faces together.", "The slab is bare and stoichiometric. A learned potential (PET-OMat) chose its cut and starting positions, from which r²SCAN relaxed it. A reconstruction may have been missed, and no other thickness was tried.", "The values leave out spin–orbit coupling.", "The remaining notes are on the crystal's structure and ground state.", "r²SCAN can give a metal moments that are too large, or that the real one lacks, and can choose the wrong order.", "r²SCAN's large moments on V made several metals' volumes over 5% too large in our tests."], "structure": {"cell": {"a": 6.127, "b": 3.899, "c": 7.054}, "sites": [["V", "4c", 0.0242, 0.25, 0.177], ["Ir", "4c", 0.1592, 0.25, 0.5554], ["Si", "4c", 0.2732, 0.25, 0.8729]], "relaxed_in": "r²SCAN", "starting_structure": "a calculated one from the Open Quantum Materials Database", "slab": {"atoms": 24, "thickness_A": 12.3, "surface_cell": {"a": 3.9, "b": 7.05, "gamma": 90.0}}}, "values": {"surface_energy_J_per_m2": 2.46, "work_function_eV": 3.9, "tensile_surface_stress_averaged_over_directions_N_per_m": 0.1, "outer_atoms_move_out_from_slab_middle_A": {"V": -0.23}, "moment_within_spheres_of_topmost_atoms_μB": {"V": 2.22}, "their_moment_within_spheres_in_the_crystal_μB": {"V": 1.8}}, "ground_state": {"method": "r²SCAN", "program": "dft", "energy_above_hull_meV_per_atom": 0, "magnetic_order": "antiferromagnetic"}, "run_times": {"this_property": ["The learned potential PET-OMat, first guess at the structure, which DFT may not use (12 atoms): 11 s on 4 vCPUs (AMD EPYC).", "The learned potential PET-OMat, screening and relaxations of candidate slabs, 3 runs (at most 96 atoms): from 41 s (1 face) to 3.1 min (13 faces) on 16 vCPUs, summing to 4.8 min.", "r²SCAN relaxation in a fixed cell, 3 runs (spin-polarised, cell with vacuum): from 1.8 min (24 atoms, 60 k-points, 5 steps) to 6.5 min (60 atoms, 24 k-points, 6 steps) on 16 vCPUs (Intel Xeon), summing to 11 min.", "r²SCAN single point, 6 runs (spin-polarised): from 41 s (12 atoms, 1,296 k-points) to 2.6 min (60 atoms, 48 k-points, cell with vacuum) on 16 vCPUs, summing to 9.3 min.", "Together these used 6.6 vCPU-hours.", "These runs were for 3 cuts of its faces together."]}}